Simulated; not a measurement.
{"formula": "Y4Pt3Ag", "space_group": "Pm", "property": "optical response and colour of a metal", "method": {"name": "r²SCAN", "program": "dft", "known_error": "In our tests on 21 metals, its reflectance near 633 nm missed the measured one by 4 percentage points in the median, but by 19 to 28 in copper, TiN and AuAl₂, and in an earlier test by 38 in VN."}, "notes": ["The spectrum is that of independent particles, without local fields or spin–orbit coupling. The free electrons' damping isn't calculated, but taken as 0.1 eV. The transitions between bands are smeared by 0.1 eV, and their lifetimes, which would smooth peaks and dips, are left out.", "A reflectance is a flat surface's at normal incidence, and the colour is that of its mirror reflection in daylight. They and ε are means over polarisations. The film is free-standing and has that mean ε, and the sunlight is AM1.5G. The sphere is far smaller than the wavelength, and a value for a range is a mean over photon energy.", "The lowest plasmon is taken as the first energy at which ε₁ rises through zero with an ε₂ under 2, or under 5 if that zero is sharp. The strongest peak of energy loss can lie far higher. Over 8 eV ε₁ often grazes zero, so the plasmon can be many eV wide, and another zero could have counted. Its energy hasn't been tested against measurement."], "structure": {"cell": {"a": 5.581, "b": 4.567, "c": 7.097, "beta": 90.29}, "sites": [["Y", "1a", 0, 0, 0], ["Y", "1a", 0.2267, 0, 0.524], ["Y", "1b", 0.5087, 0.5, 0.1377], ["Y", "1b", 0.7102, 0.5, 0.6482], ["Pt", "1a", 0.5138, 0, 0.8742], ["Pt", "1a", 0.7168, 0, 0.3655], ["Pt", "1b", 0.1992, 0.5, 0.7865], ["Ag", "1b", 0.0118, 0.5, 0.2918]], "relaxed_in": "r²SCAN", "starting_structure": "a guess, made by putting other elements into another crystal's structure, and relaxing or resizing it with learned potentials"}, "values": {"unscreened_plasma_energy_of_free_electrons_eV": 3.49, "least_unscreened_plasma_energy_over_polarisations_eV": 2.83, "polarisation_of_plasmon_and_onset": "in the direction in which the crystal conducts best", "lowest_plasmon_eV": 12.18, "interband_onset_eV": null, "reflectance_percent": {"450 nm": 45, "550 nm": 43, "633 nm": 47, "650 nm": 49}, "permittivity_at_633_nm": {"ε1": -1.4, "ε2": 12}, "interband_ε2": {"0.5 eV": 53, "0.75 eV": 53, "1 eV": 38, "1.25 eV": 25, "1.5 eV": 16, "2 eV": 12, "3 eV": 11, "5 eV": 7.3}, "plasmonic_quality_−ε1/ε2_at_633_nm": 0.12, "colour_CIELAB": {"L*": 72, "a*": 3, "b*": -1, "C*": 3}, "sunlight_absorbed_by_an_opaque_piece_percent": 43, "daylight_through_a_10_nm_film_percent": 36, "width_of_hyperbolic_range_eV": 0.0, "absorption_of_a_small_sphere_in_water_um2_per_um3": {"400 to 700 nm": 20, "700 to 1350 nm": 7.0}, "mean_interband_ε2_from_800_to_2500_nm": 36}, "ground_state": {"method": "r²SCAN", "program": "dft", "energy_above_hull_meV_per_atom": 0, "magnetic_order": "none"}, "notes_on_the_results": {"notes": ["The free electrons' plasma energy is 3.49 eV (3.9 along c, 3.7 along b and 2.8 along a). The plasmon is given for light polarised in the direction in which the crystal conducts best. That polarisation's ε₁ first rises through zero at 3.75 eV, but with an ε₂ of 7.0 that is too damped to count as a plasmon. The lowest zero that is sharp, or has little loss, is the plasmon at 12.18 eV.", "For light polarised in the direction in which the crystal conducts best, the ε₂ of the transitions between bands is already over 1 at 0.3 eV, the lowest energy that is looked at, so no onset is given. A clear window, in which it stays under 1 just above the plasmon, is looked for only where the plasmon lies under 5 eV.", "At 633 nm, by axis, ε is −2.1 + 15i at 33° from c, −1.2 + 13i at 33° from a and −0.92 + 8.0i along b. Depending on the polarisation, the reflectance runs from 41 to 52%, a contrast of 11 points.", "The absorption of a small sphere of it in water has no strong, clear peak between 0.5 and 5 eV, but rises to 65 μm² per μm³ by 5 eV. The sphere's plasmon needs ε₁ near −3.5 and a small ε₂.", "From 2.02 eV to 3.56 eV, ε₁ is negative for one polarisation and positive for another, and that is the widest of several such stretches. But to count as hyperbolic it has to be larger in size than ε₂ in both, and no such range is 0.05 eV wide. Within that stretch it comes nearest at 2.85 eV, where ε is −2.7 + 10i at 25° from c and 3.0 + 11i along b."]}, "run_times": {"this_property": ["r²SCAN single point with independent-particle optics (8 atoms, 336 k-points, 87 empty bands, k·p interpolation between the k-points): 57 min on 4 vCPUs (AMD EPYC)."]}}